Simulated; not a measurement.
{"step": "BN* → B* + N*", "face": "TaSi₂(10-12)", "about": "Part of a survey of atoms and small clusters of C, B, Si and P, some with N or O, which a precursor or co-reactant might leave in the thermal atomic layer deposition of TaSi2 on itself. The slab was cut from the crystal at rev-vdW-DF2's lattice (a = 4.800, c = 6.586 Å), and is 7.6 Å thick, with its lowest 52% of atoms held and Si outermost. In rev-vdW-DF2 it had the lowest surface energy of 24 endings of 6 low-index faces that aren't polar, each in its smallest cell, at chemical potentials midway between those of the film's equilibria with its two neighbouring solids. In rev-vdW-DF2's tests of this slab with Cl, CO and an adatom, a finer k-mesh than the energies' moved an energy of adsorption by up to 0.009 eV (0.6%), a wider cell (where the site was the same) by 0.01 eV (0.7%), and more held layers by 0.06 eV (3.8%), where the percentages are of those energies' mean size.", "method": "Plane-wave PAW DFT in our DFT code. rev-vdW-DF2 made the structures and vibrations, from starts that learned potentials proposed, and r²SCAN+rVV10, optB88-vdW and RPBE are single points on those structures. optB88-vdW is close kin to rev-vdW-DF2, so their agreement shows little, and RPBE has no dispersion, so it binds large fragments too weakly. A star marks what is adsorbed. Each fragment is alone in its cell on a clean face, where a film that grows is crowded and rough. Energies are electronic, with no zero-point energy unless they say so. The slab is Ta27Si60, with its lowest 45 atoms held, in a cell of 1.53 nm² by 22.5 Å, with a dipole correction. Its k-mesh is 2×2 shifted for structures and 3×3 shifted for energies, which are extrapolated from a Gaussian smearing of 0.2 eV. Each energy had a search for lower electronic states. rev-vdW-DF2's also tested for a magnet, and the other methods have spin only where it found one. Wavenumbers are with the slab held still, so by the reduced mass the stretch of a bond to one of its atoms is too low, by up to about half where that atom is much the lighter. Reactants and products are each at their lowest found, and apart, from runs that aren't among those timed here. Atoms count as bonded within 1.22 times the sum of their covalent radii plus 0.1 Å, and hollows of different stacking aren't told apart.", "search": "The learned potential PET-MAD began 18 scans and 40 guesses with the bonds half made, and refined the lowest, which it also tried at 24 other places. Another learned potential climbed from 32 copies of the lowest tops. DFT tried 3 of the lowest paths, and a lower one may exist. Moves between sites and conformers are taken to be faster than the step. One calculator jumped between all these structures, which is the likely cause of any warning on its trajectory's energy.", "known_errors": ["Against 15 barriers of small molecules on Ru, Rh, Ir and NiAl, derived from measurements (three are those of functionals that match molecular beams, one of them RPBE), the mean absolute error was 0.41 eV (46% of the mean size) in rev-vdW-DF2, 0.50 (55%) in r²SCAN+rVV10, 0.35 (39%) in optB88-vdW and 0.16 (18%) in RPBE. On average rev-vdW-DF2 put the 7 from the gas 0.56 eV (77%) too low, the 5 splittings on the surface 0.29 eV (31%) too low and the 3 recombinations 0.28 eV (22%) too high. In rev-vdW-DF2, 29 differences between them of over 0.2 eV (0.87 on average) were 58% off, and 86% had the right sign. So rev-vdW-DF2 missed our pass mark (0.2 eV and 25%, with differences under 50% off and 85% right in sign). RPBE met it. Trends between faces are barely tested. No measured case had a halogen, a precursor or a large ligand, or was on Mo or a silicide.", "No measured case had B, Si, P, a bare cluster or a C–C scission, and the error in an energy of formation grows with each atom.", "A random 162 steps were searched again on PET-MAD alone, about three times as hard and from another seed. In rev-vdW-DF2 its top was over 0.1 eV lower (about 14% of a typical barrier) in 24, and that much higher in 11. Only 10 of the lower ones were converged saddles that lead to the products, and those were at most 0.5 eV lower.", "As a test of the program alone, VASP made r²SCAN+rVV10 single points on the same structures for 1099 steps of smaller fragments without spin. Its barriers differed from our DFT code's by a mean 0.004 eV (0.6% of their mean size), and by at most 0.03."], "outcome": "The top is a saddle that was converged on DFT's forces, with a negative curvature along its mode. DFT relaxations from its two sides gave the structures before and after it. Those could stop at 0.05 eV/Å, so either may be a shelf and no true minimum.", "top_above_the_reactants_eV": {"rev-vdW-DF2": 0.88, "r²SCAN+rVV10": 0.92, "optB88-vdW": 0.89, "RPBE": 0.89, "range": "0.04 eV, 4% of their mean size (0.04 eV without RPBE)"}, "reaction_energy_eV": {"rev-vdW-DF2": -0.15, "r²SCAN+rVV10": -0.14, "optB88-vdW": -0.21, "RPBE": -0.13, "range": "0.08 eV, 51% of their mean size (0.07 eV without RPBE)", "signs": "agree"}, "rates": {"about": "By transition-state theory, at kT/h over the highest in free energy of the top and the two sides, with no tunnelling, diffusion or count of equivalent paths. Where two fragments meet, a constant is per site, and is to be multiplied by both coverages. The adsorbate's atoms vibrate harmonically on a rigid slab, with imaginary modes and those under 50 cm⁻¹ raised to that, which understates the entropy of what is loosely bound.", "°C": [200, 300, 400], "forward": {"rev-vdW-DF2_zero_point_change_to_the_top_eV": -0.04, "rev-vdW-DF2_prefactor_over_the_top_at_300_°C_per_s": "6.8e+12", "log10_rate_constant_per_s": {"rev-vdW-DF2": [3.9, 5.5, 6.6], "r²SCAN+rVV10": [3.5, 5.1, 6.3], "optB88-vdW": [3.8, 5.4, 6.5], "RPBE": [3.8, 5.4, 6.5], "range": [0.4, 0.4, 0.3], "range_without_RPBE": [0.4, 0.4, 0.3]}}, "backward": {"rev-vdW-DF2_zero_point_change_to_the_top_eV": -0.04, "rev-vdW-DF2_prefactor_over_the_top_at_300_°C_per_s": "8.5e+12", "log10_rate_constant_per_s": {"rev-vdW-DF2": [2.3, 4.2, 5.5], "r²SCAN+rVV10": [2.0, 4.0, 5.3], "optB88-vdW": [1.6, 3.6, 5.0], "RPBE": [2.4, 4.3, 5.6], "range": [0.8, 0.7, 0.6], "range_without_RPBE": [0.7, 0.6, 0.5]}}}, "in_rev-vdW-DF2": {"apart": {"BN*": "B to 2 Si and 2 Ta; N to 1 Si and 2 Ta", "B*": "B to 3 Si and 3 Ta", "N*": "N to 1 Si and 2 Ta"}, "along_the_path": {"before": {"eV_against_the_top_on_the_structures_mesh": -0.9, "parting_B1–N2_Å": 1.42, "bonded": "B to 2 Si and 2 Ta; N to 1 Si and 2 Ta"}, "top": {"eV_against_the_top_on_the_structures_mesh": 0.0, "parting_B1–N2_Å": 2.05, "bonded": "B to 3 Si and 2 Ta; N to 1 Si and 2 Ta"}, "after": {"eV_against_the_top_on_the_structures_mesh": -0.61, "parting_B1–N2_Å": 2.89, "bonded": "B to 3 Si and 3 Ta; N to 1 Si and 2 Ta"}}, "at_the_top": {"bonds_to_the_slab_Å": {"B1–Si(s)": [2.02, 2.07, 2.18], "B1–Ta(s)": [2.34, 2.4], "N2–Si(s)": [1.79], "N2–Ta(s)": [2.08, 2.13]}, "bader_charge_e": -2.81, "bader_charges_e": {"B1": -1.16, "N2": -1.66}, "work_function_eV": {"clean": 4.94, "with_it": 4.87}, "d_band_centre_of_the_bonded_atoms_when_clean_eV": 0.59, "largest_move_of_a_slab_atom_Å": 0.72, "wavenumbers_cm-1": "277i 371 428 456 558 637", "structure_Å": "B1 0.00 0.00 -0.40; N2 -0.78 -1.87 -0.13; Si(s) 0.48 0.33 -2.50; Ta(s) -1.95 -0.79 -1.55; Ta(s) 0.99 -1.96 -1.21; Si(s) -1.24 1.65 -0.60; Si(s) 1.94 0.53 -0.25; Si(s) -2.05 -3.13 -0.11"}}, "notes_on_the_results": {"doubts": ["N* moves an atom of the slab by 0.77 Å, so it doesn't simply lie on the face as that was cut."]}, "run_times": ["a search for a fragment's poses with the learned potential PET-MAD (89 atoms): 166 s on 16 vCPUs (Intel Xeon).", "a search for a step's saddles with the learned potential PET-MAD (89 atoms): 368 s on 16 vCPUs (AMD EPYC).", "rev-vdW-DF2 search for a saddle and its ends in our DFT code, with the learned potential PET-MAD choosing the steps, 2 runs (89 atoms): 657 to 877 s each on 16 vCPUs (Intel Xeon).", "rev-vdW-DF2 relaxation of a slab in our DFT code (87 atoms): 36 s on 16 vCPUs (AMD EPYC).", "rev-vdW-DF2 single point on a slab in our DFT code, with a search for lower electronic states, 3 runs (87 to 89 atoms): 24 to 279 s each on 16 vCPUs (AMD EPYC).", "r²SCAN+rVV10 single point on a slab in our DFT code, with a search for lower electronic states, 2 runs (87 to 89 atoms): 109 to 190 s each on 16 vCPUs (AMD EPYC).", "optB88-vdW single point on a slab in our DFT code, with a search for lower electronic states, 2 runs (87 to 89 atoms): 45 to 54 s each on 16 vCPUs (AMD EPYC).", "RPBE single point on a slab in our DFT code, with a search for lower electronic states, 2 runs (87 to 89 atoms): 39 to 50 s each on 16 vCPUs (AMD EPYC).", "searches for saddles and their ends with a learned potential, and not DFT (89 atoms): 16 s on one shared H100.", "rev-vdW-DF2 force constants of an adsorbate by finite differences in our DFT code (89 atoms): 255 s on 16 vCPUs (AMD EPYC)."]}